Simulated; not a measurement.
{"formula": "TbS2", "space_group": "P2_1/c", "property": "pair of antisites", "of": {"defect": "S and Tb on each other's sites", "charge": 0}, "method": {"name": "r²SCAN supercell, relaxed in a fixed cell", "program": "our DFT code", "known_error": "It wasn't checked against measurement; in our tests larger cells changed it by up to 0.52 eV, and may change it by more where the two atoms aren't neighbours or leave their sites."}, "notes": ["Only the neutral defect was calculated, though in a crystal with a gap a charged one may cost less.", "An element's sites are numbered in the order in which the structure lists them.", "The remaining notes are on the crystal's structure and ground state.", "Tb is calculated as trivalent, with its 4f electrons held in the core, so their moment and levels are left out. Its PAW file is pslibrary's, regenerated with an added f projector that was set by agreement with VASP."], "structure": {"cell": {"a": 7.911, "b": 3.918, "c": 7.863, "beta": 90.13}, "sites": [["Tb", "4e", 0.2249, 0.2116, 0.3709], ["S", "4e", 0.1315, 0.7385, 0.1256], ["S", "4e", 0.4967, 0.6604, 0.3897]], "relaxed_in": "r²SCAN", "starting_structure": "a calculated one from the Materials Project"}, "values": {"energy_to_exchange_two_nearby_atoms_eV": null}, "ground_state": {"method": "r²SCAN", "program": "our DFT code", "energy_above_hull_meV_per_atom": 0, "magnetic_order_without_4f_moments": "none"}, "notes_on_the_results": {"notes": ["Its energy isn't settled. Of the 33 atoms over 5.1 Å away, it moves 1 by more than the 0.5 Å that is allowed. The largest such move is S's 0.58 Å, so the supercell may be too small for it, or the crystal unstable. In a supercell of 72 atoms that repeats every 11.1 Å, the calculation gave 6.43 eV for the exchange of S2–Tb (5.00 Å). A lone swap's energy in this crystal may be very different, so nothing here counts as a value. A learned potential (PET-OMat) gave DFT its first guess. S1–Tb (2.82 Å), S2–Tb (2.94 Å), S2–Tb (3.05 Å), S2–Tb (2.78 Å), S2–Tb (3.02 Å), S1–Tb (2.77 Å) and S1–Tb (2.92 Å) don't count, since on relaxing one of the two atoms goes back to its own site. But the exchange of S2–Tb (2.94 Å) then leaves another defect, with an atom of S 1.2 Å from the nearest S site. That takes only about 2.7 eV, on the relaxation's k-points and with no further check, so the crystal may disorder more easily than its swap suggests.", "The remaining notes are on the crystal's structure and ground state.", "At its size, the gap in r²SCAN is typically 20 to 40% too narrow, by our tests, and can be under half the real one."]}, "run_times": {"this_property": ["The learned potential PET-OMat, relaxations of a supercell with an antisite pair, 2 runs (72 atoms): 67 s (6 defect positions) and 2.0 min (8 defect positions) on 16 vCPUs.", "Our DFT code, r²SCAN relaxation in a fixed cell, 22 runs (72 atoms, 8 k-points): from 39 s (7 steps) to 7.5 min (24 steps) on 16 vCPUs, summing to 65 min.", "Our DFT code, r²SCAN single point, 40 runs: from 5 s (12 atoms, 216 k-points) to 6.3 min (72 atoms, 8 k-points, spin-polarised) on 16 vCPUs, summing to 64 min.", "Our DFT code, r²SCAN single point (12 atoms, 48 k-points): 22 s on 4 vCPUs (Intel Xeon).", "Together these used 35 vCPU-hours.", "Its runs, timed or not, include those on the perfect crystal."]}}